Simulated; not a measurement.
{"fragment": "NH3", "formula": "H3N", "covered_by": "Cl*, 7 in the cell, or 6.9 a nm²", "face": "Ru(0001)", "about": "Part of a network of reactions for the thermal atomic layer deposition of Ru on itself. The slab was cut from the crystal at rev-vdW-DF2's lattice (a = 2.711, c = 4.276 Å), and is 6.4 Å thick, with its lowest 50% of atoms held. In rev-vdW-DF2's tests of this slab with Cl, CO and an adatom, a finer k-mesh than the energies' moved an energy of adsorption by up to 0.01 eV (0.5%), a wider cell (where the site was the same) by 0.01 eV (0.6%), and more held layers by 0.07 eV (3.3%), where the percentages are of those energies' mean size.", "method": "Plane-wave PAW DFT in our DFT code. rev-vdW-DF2 made the structures and vibrations, from starts that learned potentials proposed, and r²SCAN+rVV10, optB88-vdW and RPBE are single points on those structures. optB88-vdW is close kin to rev-vdW-DF2, so their agreement shows little. RPBE has no dispersion, so it binds large fragments too weakly, to the slab and to each other. A star marks what is adsorbed. Energies are electronic, with no zero-point energy unless they say so. PET-MAD ran with D3 dispersion. The slab is Ru64, with its lowest 32 atoms held, in a cell of 1.02 nm² by 22.5 Å, with a dipole correction. Its k-mesh is 2×2 shifted for structures and 3×3 shifted for energies, which are extrapolated from a Gaussian smearing of 0.2 eV. Each energy had a search for lower electronic states. rev-vdW-DF2's also tested for a magnet, and the other methods have spin only where it found one. In a bond or a structure the slab's atoms are marked (s) and the layer's (l), and z is from the slab's highest atom under the layer alone. Atoms count as bonded within 1.22 times the sum of their covalent radii plus 0.1 Å, and hollows of different stacking aren't told apart. Wavenumbers are with the slab held still, so by the reduced mass the stretch of a bond to one of its atoms is too low, by up to about half where that atom is much the lighter. The layer is held still too, so the stretch of a heavy atom's bond to one of its light atoms can be several times too low. The layer's copies are spectators, and whatever the equation names is added to them. Every structure has that same count, which stay whole on the slab but are arranged anew, and its energy is taken against the layer alone, as its own search arranged it, which needn't be the lowest way. What is added can squeeze the spectators into the rest of a small cell, which can cost more than on a wide face at this coverage. Only a metal atom that is added, bare or in a complex, may bond to spectators, and not if one of its ligands is their like. Any other bond to one counts as another species, and so as another step. Whether such a layer would form, or last at a process's temperature, isn't tested here.", "the_layer_alone_in_rev-vdW-DF2": {"copies_by_their_bonds": {"Cl to 2 Ru": 6, "Cl to 3 Ru": 1}}, "known_errors": ["Against 9 binding energies of H, O and small molecules on Ru, Rh and Ir, derived from measurements, the mean absolute error was 0.33 eV (29% of the mean size) in rev-vdW-DF2, 0.49 (43%) in r²SCAN+rVV10, 0.33 (29%) in optB88-vdW and 0.29 (25%) in RPBE. In rev-vdW-DF2, all of them were too strong. RPBE's error is mostly that of NH₃ and two alkanes, which it binds too weakly or not at all. In rev-vdW-DF2, 7 differences between them of over 0.2 eV (0.61 on average) were 25% off, and 100% had the right sign. So rev-vdW-DF2 missed our pass mark (0.2 eV and 25%, with differences under 50% off and 85% right in sign). Trends between faces are barely tested. No measured case had a halogen, a precursor or a large ligand, or was on Mo or a compound.", "That check is of clean faces. Among spectators only two values were checked, water's binding among O on Ru and CO's barrier to burning among O on Rh (with 0.44 of a layer, against the measured 0.5), and the mean absolute error was 0.18 eV (20% of the mean size) in rev-vdW-DF2, 0.33 (37%) in r²SCAN+rVV10, 0.18 (21%) in optB88-vdW and 0.27 (30%) in RPBE. These are too few for a pass.", "A lower arrangement may exist. A fragment that is no step's reactant has seldom had such a start.", "Of 161 random states and tops on covered faces, a search twice as long from another seed found one lower by over 0.1 eV for 29 (18%), by 1.12 eV at most, and only a higher one for 25. It found one for 1 of the 2 that had none.", "In 14 random cases with no spin in the narrower cells, VASP's r²SCAN+rVV10 gave the saddles' heights over their two ends within 0.008 eV of this program's on average (1.0% of their mean size), and 0.04 eV at worst."], "search": "The learned potential PET-MAD relaxed 72 starts, and then 32 changes to the lowest. Another learned potential relaxed the lowest again. DFT relaxed 5 of the proposed structures.", "reaction": "NH3(g) → NH3*", "its_energy_eV": {"covered": {"rev-vdW-DF2": -1.15, "r²SCAN+rVV10": -1.27, "optB88-vdW": -1.19, "RPBE": -0.52, "range": "0.75 eV, 73% of their mean size (0.12 eV without RPBE)", "signs": "agree"}, "clean": {"rev-vdW-DF2": -1.19, "r²SCAN+rVV10": -1.3, "optB88-vdW": -1.17, "RPBE": -0.64}}, "rise_from_the_clean_face_eV": {"rev-vdW-DF2": 0.03, "r²SCAN+rVV10": 0.03, "optB88-vdW": -0.02, "RPBE": 0.12, "range": "0.14 eV, of values near zero (0.05 eV without RPBE)", "signs": "too near zero to tell"}, "in_rev-vdW-DF2": {"bonded": "N to 1 Ru", "bonded_on_the_clean_face": "N to 1 Ru", "bonds_to_the_slab_Å": {"N1–Ru(s)": [2.15]}, "own_bonds_Å": {"N1–H2": 1.03, "N1–H3": 1.03, "N1–H4": 1.03}, "bader_charge_e": 0.18, "bader_charges_e": {"N1": -1.06, "H2": 0.41, "H3": 0.41, "H4": 0.41}, "work_function_eV": {"the_layer_alone": 5.51, "with_it": 5.35}, "wavenumbers_cm-1": "219 231 232 395 746 747 1224 1576 1577 3196 3286 3288", "to_the_nearest_spectators_Å": ["H4–Cl(l) 2.22", "H3–Cl(l) 2.22", "H2–Cl(l) 2.23"], "structure_Å": "N1 0.00 0.00 2.19; H2 -0.96 0.14 2.54; H3 0.60 0.76 2.54; H4 0.36 -0.90 2.54; Ru(s) 0.00 0.00 0.04; Cl(l) 1.28 -2.91 2.29; Cl(l) 1.92 2.53 2.29; Cl(l) -3.16 0.36 2.29"}, "run_times": ["a search for a fragment's layers with the learned potential PET-MAD (77 atoms): 969 s on 16 vCPUs (AMD EPYC).", "anneals by molecular dynamics, and relaxations with a learned potential, and not DFT (71 atoms): 131 s on one shared H100.", "relaxations with a learned potential, and not DFT, 2 runs (71 to 75 atoms): 1 s each on one shared H100.", "rev-vdW-DF2 relaxation of a slab in our DFT code, 9 runs (71 to 75 atoms): 69 to 184 s each on 16 vCPUs (AMD EPYC, Intel Xeon).", "rev-vdW-DF2 single point on a slab in our DFT code, with a search for lower electronic states, 3 runs (71 to 75 atoms): 17 to 262 s each on 16 vCPUs (AMD EPYC).", "a search for a fragment's poses with the learned potential PET-MAD (68 atoms): 71 s on 16 vCPUs (AMD EPYC).", "a search for a fragment's poses among spectators with the learned potential PET-MAD (75 atoms): 297 s on 16 vCPUs (AMD EPYC).", "r²SCAN+rVV10 single point on a slab in our DFT code, with a search for lower electronic states, 2 runs (71 to 75 atoms): 113 to 158 s each on 16 vCPUs (AMD EPYC).", "optB88-vdW single point on a slab in our DFT code, with a search for lower electronic states, 2 runs (71 to 75 atoms): 39 to 51 s each on 16 vCPUs (AMD EPYC).", "RPBE single point on a slab in our DFT code, with a search for lower electronic states, 2 runs (71 to 75 atoms): 28 to 35 s each on 16 vCPUs (AMD EPYC).", "rev-vdW-DF2 force constants of an adsorbate by finite differences in our DFT code (75 atoms): 508 s on 16 vCPUs (Intel Xeon)."]}